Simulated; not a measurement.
{"formula": "SrPbO3", "space_group": "Pnma", "property": "relaxed structure and ground state", "method": {"name": "rVV10", "program": "VASP 6.6.1", "in_general": "The crystal is relaxed with density functional theory in VASP, a plane-wave PAW code, using rVV10, a nonlocal van der Waals functional, with spin. DFT starts from a learned potential's guess (PET-MAD or PET-OMat) where that lies near the starting structure, and from the starting structure too where the guess goes far. A few collinear magnetic orders are tried wherever a moment survives, and the relaxation keeps the starting symmetry unless such an order lowers it. All this is at 0 K, for perfectly ordered crystals, without zero-point energy, spin–orbit coupling or a Hubbard U. VASP gives the energies, forces and stresses, and our own optimiser moves the atoms and the cell, with the stress corrected for the finite cutoff."}, "structure": {"cell": {"a": 6.138, "b": 8.482, "c": 5.965}, "sites": [["Sr", "4c", 0.0526, 0.25, 0.486], ["Pb", "4a", 0, 0, 0], ["O", "4c", 0.4559, 0.25, 0.6073], ["O", "8d", 0.2022, 0.5562, 0.698]], "relaxed_in": "rVV10", "starting_structure": "a measured one from the Crystallography Open Database", "before_relaxation": {"space_group": "Pnma", "cell": {"a": 5.964, "b": 8.32, "c": 5.86}, "sites": [["Sr", "4c", 0.0453, 0.25, 0.4879], ["Pb", "4a", 0, 0, 0], ["O", "4c", 0.4654, 0.25, 0.6129], ["O", "8d", 0.204, 0.553, 0.7046]]}}, "values": {"volume_Å3_per_atom": 15.53, "density_g_per_cm3": 7.33, "formation_energy_eV_per_atom": -1.912, "band_gap_eV": 0.75, "least_direct_gap_eV": 0.79, "magnetic_order": "none"}, "measured": ["Measured at an unlisted temperature: a = 5.964 Å, b = 8.320 Å and c = 5.860 Å (Zeitschrift für Naturforschung B 30, 277, 1975; COD 2002889). The relaxed volume is 6.8% larger. In the measured cell, the relaxed fractional coordinates put every atom within 0.07 Å of its measured place."], "notes_on_the_results": {"notes": ["Relaxed SrPbO₃: space group Pnma, 20 atoms in the primitive cell, 15.53 Å³ per atom, 7.33 g/cm³", "Neighbours: Sr has 8 O at 2.50 to 3.03 Å [1 more O at 3.59 Å]. Pb has 6 O (4 at 2.23 and 2 at 2.24 Å) [PbO₆ octahedron]. O1 has 2 Pb at 2.23 Å (144° apart) and 2 Sr at 2.50 and 2.58 Å. O2 has 2 Pb at 2.23 and 2.24 Å (147° apart) and 3 Sr (1 at 2.52, 1 at 2.81 and 1 at 3.03 Å). The shortest Sr–Pb distance is 3.47 Å.", "Formation energy: −1.912 eV per atom, from fcc Sr (space group Fm-3m), fcc Pb (space group Fm-3m) and O₂ molecules.", "Magnetism: no moments survive from a start with parallel spins.", "Band gap (rVV10): 0.75 eV, indirect, from the zone-boundary point k = (0.5, 0, 0.5) to Γ. The least direct gap is 0.79 eV, at Γ. Here k is in the reciprocal axes of the conventional cell."]}, "run_times": {"this_calculation": ["VASP, rVV10 single point, 2 runs (20 atoms): 3.0 min (3×3×3 k-mesh, spin-polarised, light settings) and 3.2 min (72 k-points) on 32 vCPUs (AMD EPYC).", "The learned potential PET-OMat, finite-difference Hessian to precondition DFT's relaxation (20 atoms): 11 s on 4 vCPUs (AMD EPYC).", "VASP, rVV10 relaxation (20 atoms, 36 k-points, 4 steps): 5.3 min on 32 vCPUs (AMD EPYC).", "VASP, rVV10 single point with band energies (20 atoms, 72 k-points, bands at 130 k-points): 11 min on 32 vCPUs (AMD EPYC).", "Together these used 12 vCPU-hours."]}}